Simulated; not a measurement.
{"step": "Ru(acac)2(CO)2* → Ru(CH3C(O)CHC(CH2)O)(acac)(CO)2* + H*", "covered_by": "H*, 15 in the cell, or 8.9 a nm²", "abbreviations": {"acac": "acetylacetonate, C5H7O2"}, "face": "Ru(10-15)", "about": "Part of a network of reactions for the thermal atomic layer deposition of Ru on itself. The slab was cut from the crystal at rev-vdW-DF2's lattice (a = 2.711, c = 4.276 Å), and is 7.2 Å thick, with its lowest 50% of atoms held. It has narrow (0001) terraces, between steps of both close-packed sorts. In rev-vdW-DF2's tests of this slab with Cl, CO and an adatom, a finer k-mesh than the energies' moved an energy of adsorption by up to 0.01 eV (0.6%), a wider cell (where the site was the same) by 0.01 eV (0.6%), and more held layers by 0.13 eV (7.0%), where the percentages are of those energies' mean size.", "method": "Plane-wave PAW DFT in our DFT code. rev-vdW-DF2 made the structures and vibrations, from starts that learned potentials proposed, and r²SCAN+rVV10, optB88-vdW and RPBE are single points on those structures. optB88-vdW is close kin to rev-vdW-DF2, so their agreement shows little. RPBE has no dispersion, so it binds large fragments too weakly, to the slab and to each other. A star marks what is adsorbed. Energies are electronic, with no zero-point energy unless they say so. PET-MAD ran with D3 dispersion. The slab is Ru100, with its lowest 50 atoms held, in a cell of 1.69 nm² by 27.5 Å, with a dipole correction. Its k-mesh is 2×2 shifted for structures and 2×2 shifted for energies, which are extrapolated from a Gaussian smearing of 0.2 eV. Each energy had a search for lower electronic states. rev-vdW-DF2's also tested for a magnet, and the other methods have spin only where it found one. In a bond or a structure the slab's atoms are marked (s) and the layer's (l), and z is from the slab's highest atom under the layer alone. Atoms count as bonded within 1.22 times the sum of their covalent radii plus 0.1 Å, and hollows of different stacking aren't told apart. Wavenumbers are with the slab held still, so by the reduced mass the stretch of a bond to one of its atoms is too low, by up to about half where that atom is much the lighter. The layer is held still too, so the stretch of a heavy atom's bond to one of its light atoms can be several times too low. The layer's copies are spectators, and whatever the equation names is added to them. Every structure has that same count, which stay whole on the slab but are arranged anew, and its energy is taken against the layer alone, as its own search arranged it, which needn't be the lowest way. What is added can squeeze the spectators into the rest of a small cell, which can cost more than on a wide face at this coverage. Only a metal atom that is added, bare or in a complex, may bond to spectators, and not if one of its ligands is their like. Any other bond to one counts as another species, and so as another step. Whether such a layer would form, or last at a process's temperature, isn't tested here. Each reactant and product is at its lowest found, in a cell of its own with the whole layer. But Ru(acac)2(CO)2* was sought by landing the free molecule, so a lower form may lie behind a barrier. A path may pass through such a form, and the values still count from the given one.", "the_layer_alone_in_rev-vdW-DF2": {"copies_by_their_bonds": {"H to 2 Ru": 10, "H to 3 Ru": 5}}, "search": "The learned potential PET-MAD began 18 scans and 40 guesses with the bonds half made, tried tops in 64 further arrangements of the spectators, and refined the lowest. A further search put DFT's top on the clean face among the spectators. DFT tried only the lowest few paths, and a lower one may exist. Moves between sites, of the spectators too, are taken to be faster than the step.", "known_errors": ["Against 15 barriers of small molecules on Ru, Rh, Ir and NiAl, derived from measurements (three are those of functionals that match molecular beams, one of them RPBE), the mean absolute error was 0.41 eV (46% of the mean size) in rev-vdW-DF2, 0.50 (55%) in r²SCAN+rVV10, 0.35 (39%) in optB88-vdW and 0.16 (18%) in RPBE. On average rev-vdW-DF2 put the 7 from the gas 0.56 eV (77%) too low, the 5 splittings on the surface 0.29 eV (31%) too low and the 3 recombinations 0.28 eV (22%) too high. In rev-vdW-DF2, 29 differences between them of over 0.2 eV (0.87 on average) were 58% off, and 86% had the right sign. So rev-vdW-DF2 missed our pass mark (0.2 eV and 25%, with differences under 50% off and 85% right in sign). RPBE met it. Trends between faces are barely tested. No measured case had a halogen, a precursor or a large ligand, or was on Mo or a silicide.", "In all 26 whole reactions that were checked against tabulated enthalpies (of metal halides, carbonyls and RuO₄), all four methods put the way from the gaseous precursor to the film too far uphill, by a mean 1.6 to 1.9 eV a molecule (47% to 57% of the mean size). Their spread doesn't show this error, and how it's shared among the steps is unknown.", "That check is of clean faces. Among spectators only two values were checked, water's binding among O on Ru and CO's barrier to burning among O on Rh (with 0.44 of a layer, against the measured 0.5), and the mean absolute error was 0.18 eV (20% of the mean size) in rev-vdW-DF2, 0.33 (37%) in r²SCAN+rVV10, 0.18 (21%) in optB88-vdW and 0.27 (30%) in RPBE. These are too few for a pass.", "A lower arrangement may exist. A fragment that is no step's reactant has seldom had such a start.", "Of 161 random states and tops on covered faces, a search twice as long from another seed found one lower by over 0.1 eV for 29 (18%), by 1.12 eV at most, and only a higher one for 25. It found one for 1 of the 2 that had none.", "In 14 random cases with no spin in the narrower cells, VASP's r²SCAN+rVV10 gave the saddles' heights over their two ends within 0.008 eV of this program's on average (1.0% of their mean size), and 0.04 eV at worst."], "outcome": "The top is a saddle that was converged on DFT's forces, with a negative curvature along its mode. DFT relaxations from its two sides gave the structures before and after it. Those could stop at 0.05 eV/Å, so either may be a shelf and no true minimum.", "top_above_the_reactants_eV": {"covered": {"rev-vdW-DF2": 0.61, "r²SCAN+rVV10": 0.54, "optB88-vdW": 0.82, "RPBE": 1.45, "range": "0.91 eV, 106% of their mean size (0.28 eV without RPBE)"}, "clean": {"rev-vdW-DF2": 0.51, "r²SCAN+rVV10": 0.34, "optB88-vdW": 0.56, "RPBE": 1.11}}, "top_above_the_free_molecule_eV": {"covered": {"rev-vdW-DF2": -1.95, "r²SCAN+rVV10": -2.71, "optB88-vdW": -1.65, "RPBE": 2.35, "range": "5.06 eV, 234% of their mean size (1.06 eV without RPBE)", "signs": "differ, but only by RPBE's"}, "clean": {"rev-vdW-DF2": -3.11, "r²SCAN+rVV10": -3.93, "optB88-vdW": -2.97, "RPBE": 0.76}}, "rise_of_the_top_from_the_clean_face_eV": {"rev-vdW-DF2": 1.16, "r²SCAN+rVV10": 1.22, "optB88-vdW": 1.33, "RPBE": 1.59, "range": "0.43 eV, 32% of their mean size (0.17 eV without RPBE)", "signs": "agree"}, "rates": {"about": "By transition-state theory, at kT/h over the highest in free energy of the top and the two sides, with no tunnelling, diffusion or count of equivalent paths. Where two fragments meet, a constant is per site, and is to be multiplied by both coverages. The adsorbate's atoms vibrate harmonically on a rigid slab, with imaginary modes and those under 50 cm⁻¹ raised to that, which understates the entropy of what is loosely bound. They leave out the layer's own vibrations and the entropy of its arrangements. The products apart have no energy here, so no rise to them is counted.", "°C": [200, 300, 400], "forward": {"rev-vdW-DF2_zero_point_change_to_the_top_eV": -0.22, "rev-vdW-DF2_prefactor_over_the_top_at_300_°C_per_s": "4.2e+11", "log10_rate_constant_per_s": {"rev-vdW-DF2": [7.4, 8.2, 8.7], "r²SCAN+rVV10": [8.1, 8.8, 9.2], "optB88-vdW": [5.2, 6.4, 7.2], "RPBE": [-1.6, 0.8, 2.4], "range": [9.7, 8.0, 6.8], "range_without_RPBE": [2.9, 2.4, 2.0]}}, "from_the_gas": {"about": "Of an ideal gas that is trapped at every collision, and then either leaves or takes this step, on 15 sites a nm². It assumes a free way to where the path begins, which may be a ready hole in the layer, so the real chance may be orders of magnitude lower.", "collisions_per_site_and_s_at_10_Pa": [4300.0, 3900.0, 3600.0], "log10_chance_per_collision_if_the_way_in_is_free": {"rev-vdW-DF2": [0.0, 0.0, 0.0], "r²SCAN+rVV10": [0.0, 0.0, 0.0], "optB88-vdW": [0.0, 0.0, 0.0], "RPBE": [-33.2, -29.1, -26.2], "range": [33.2, 29.1, 26.2], "range_without_RPBE": [0.0, 0.0, 0.0]}}}, "in_rev-vdW-DF2": {"apart": {"Ru(acac)2(CO)2*": "Ru to 2 Ru; O to 1 Ru (×3); C to 1 Ru (×3)", "H*": "H to 3 Ru"}, "along_the_path": {"before": {"eV_against_the_top_on_the_structures_mesh": -0.3, "parting_C11–H14_Å": 1.1, "bonded": "Ru to 1 Ru; C to 1 Ru (×5); O to 1 Ru (×4); C to 2 Ru"}, "top": {"eV_against_the_top_on_the_structures_mesh": 0.0, "parting_C11–H14_Å": 1.46, "bonded": "Ru to 1 Ru; C to 1 Ru (×5); O to 1 Ru (×4); H to 1 Ru; C to 2 Ru"}, "after": {"eV_against_the_top_on_the_structures_mesh": -0.5, "parting_C11–H14_Å": 2.27, "bonded": "Ru to 1 Ru; C to 2 Ru (×2); O to 1 Ru (×4); C to 1 Ru (×4); H to 3 Ru"}}, "at_the_top": {"bonds_to_the_slab_Å": {"Ru1–Ru(s)": [3.06], "C6–Ru(s)": [2.48], "O7–Ru(s)": [2.12], "C8–Ru(s)": [2.17], "C11–Ru(s)": [2.32], "H14–Ru(s)": [1.72], "O15–Ru(s)": [2.06], "C22–Ru(s)": [2.23], "C24–Ru(s)": [2.15], "O29–Ru(s)": [2.12], "C30–Ru(s)": [2.02, 2.47], "O31–Ru(s)": [2.13]}, "own_bonds_Å": {"C2–C6": 1.5, "Ru1–O7": 2.2, "C6–O7": 1.35, "C6–C8": 1.43, "C8–C10": 1.45, "C10–C11": 1.46, "Ru1–O15": 2.25, "C10–O15": 1.35, "C16–C20": 1.51, "Ru1–O21": 2.25, "C20–O21": 1.26, "C20–C22": 1.46, "C22–C24": 1.48, "C24–C25": 1.51, "Ru1–O29": 2.09, "C24–O29": 1.36, "Ru1–C30": 1.96, "C30–O31": 1.25, "Ru1–C32": 1.82, "C32–O33": 1.16}, "bader_charge_e": -1.28, "bader_charges_e": {"Ru1": 1.15, "C2": 0.04, "C6": 0.52, "O7": -1.05, "C8": -0.11, "C10": 0.55, "C11": -0.12, "O15": -1.08, "C16": 0.01, "C20": 0.83, "O21": -1.11, "C22": -0.16, "C24": 0.47, "C25": 0.03, "O29": -1.02, "C30": 0.54, "O31": -1.08, "C32": 0.98, "O33": -1.1}, "work_function_eV": {"the_layer_alone": 5.58, "with_it": 4.57}, "wavenumbers_cm-1": "905i 57 67 73 88 90 98 106 112 139 149 158 163 176 185 189 196 208 223 239 246 258 268 277 281 319 341 359 372 389 396 407 423 447 458 467 488 497 500 525 528 542 547 596 612 631 664 668 805 818 849 858 860 886 910 964 979 982 998 1001 1009 1061 1075 1118 1125 1171 1220 1242 1267 1288 1336 1345 1348 1352 1378 1406 1408 1410 1419 1422 1422 1427 1443 1506 1672 1974 2906 2921 2925 2943 2989 2993 3003 3011 3033 3037 3039 3050 3072", "to_the_nearest_spectators_Å": ["C22–H(l) 2.38", "H13–H(l) 2.57", "C8–H(l) 2.60"], "structure_Å": "Ru1 0.00 0.00 2.01; C2 -2.61 -3.52 2.77; H3 -2.52 -3.25 3.84; H4 -3.58 -3.15 2.41; H5 -2.58 -4.61 2.67; C6 -1.48 -2.87 2.01; O7 -1.57 -1.53 1.90; C8 -0.23 -3.54 1.87; H9 -0.10 -4.47 2.43; C10 0.97 -2.97 1.29; C11 2.20 -3.75 1.33; H12 2.16 -4.62 1.99; H13 3.08 -3.12 1.54; H14 2.91 -4.39 0.23; O15 1.04 -1.68 0.92; C16 3.93 -1.31 3.78; H17 4.91 -1.30 3.29; H18 3.60 -2.35 3.93; H19 4.05 -0.85 4.78; C20 2.90 -0.51 3.03; O21 1.69 -0.82 3.24; C22 3.36 0.59 2.20; H23 4.41 0.83 2.41; C24 2.53 1.81 2.13; C25 2.84 2.91 3.12; H26 2.68 2.53 4.15; H27 3.88 3.24 3.03; H28 2.18 3.78 2.96; O29 1.22 1.68 1.78; C30 -1.51 0.89 1.13; O31 -2.58 1.28 1.64; C32 -0.67 0.81 3.50; O33 -1.08 1.29 4.47; Ru(s) -1.01 0.62 -0.81; Ru(s) -0.97 -4.03 -0.12; Ru(s) -2.25 -1.66 -0.11; Ru(s) 1.60 -4.19 -0.86; Ru(s) 0.31 -1.79 -1.01; Ru(s) 3.54 -0.05 0.06; Ru(s) 2.29 2.32 0.06; Ru(s) -3.61 0.79 -0.16; H(l) 4.32 -1.28 1.08; H(l) 5.59 -3.58 1.23; H(l) -1.08 -5.66 0.61"}}, "notes": ["Ru(acac)2(CO)2* is bound differently on the clean face (Ru to 2 Ru; C to 1 Ru (×3); O to 1 Ru (×3); C to 3 Ru), so the two faces' values are of unlike states.", "In RPBE the reactant lies above the free molecule at this structure, so barriers and rates from that state mean little there."], "doubts": ["The barrier to getting through the layer from the gas has no estimate here, and may be what limits this step.", "Some of these results are doubtful; see the notes after them."], "notes_on_the_results": {"doubts": ["In rev-vdW-DF2 1 of 5 starts of Ru(acac)2(CO)2* on the clean face didn't stay as they were. The lowest of those became Ru(acac)2(CO)* + CO*, 0.40 eV below the given state, which may be short-lived."]}, "run_times": ["a search for a fragment's layers with the learned potential PET-MAD (140 atoms): 1,670 s on 16 vCPUs (AMD EPYC).", "anneals by molecular dynamics, and relaxations with a learned potential, and not DFT (115 atoms): 128 s on one shared H100.", "relaxations with a learned potential, and not DFT (115 atoms): 2 s on one shared H100.", "rev-vdW-DF2 relaxation of a slab in our DFT code, 4 runs (115 atoms): 93 to 295 s each on 16 vCPUs (AMD EPYC, Intel Xeon).", "rev-vdW-DF2 single point on a slab in our DFT code, with a search for lower electronic states, 4 runs (115 to 148 atoms): 50 to 1,425 s each on 16 vCPUs (AMD EPYC, Intel Xeon).", "a search for a fragment's poses with the learned potential PET-MAD (133 atoms): 3,093 s on 16 vCPUs (AMD EPYC).", "a search for a step's saddles with the learned potential PET-MAD, 3 runs (133 to 148 atoms): 536 to 4,206 s each on 16 vCPUs (AMD EPYC, Intel Xeon).", "a search for a fragment's poses among spectators with the learned potential PET-MAD (148 atoms): 1,641 s on 16 vCPUs (AMD EPYC).", "rev-vdW-DF2 search for a saddle and its ends in our DFT code, with the learned potential PET-MAD choosing the steps, 2 runs (148 atoms): 1,399 to 6,615 s each on 16 vCPUs (AMD EPYC, Intel Xeon).", "r²SCAN+rVV10 single point on a slab in our DFT code, with a search for lower electronic states, 2 runs (115 to 148 atoms): 251 to 572 s each on 16 vCPUs (AMD EPYC, Intel Xeon).", "optB88-vdW single point on a slab in our DFT code, with a search for lower electronic states, 2 runs (115 to 148 atoms): 70 to 76 s each on 16 vCPUs (AMD EPYC).", "RPBE single point on a slab in our DFT code, with a search for lower electronic states, 2 runs (115 to 148 atoms): 74 to 185 s each on 16 vCPUs (Intel Xeon).", "rev-vdW-DF2 force constants of an adsorbate by finite differences in our DFT code, 6 runs (148 atoms): 1,340 to 5,526 s each on 16 vCPUs (AMD EPYC, Intel Xeon)."]}